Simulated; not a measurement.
{"formula": "NbFe2", "space_group": "Fd-3m", "property": "orbital make-up of the electronic states", "method": {"name": "r²SCAN, with Löwdin's projections of the states", "program": "our DFT code", "known_error": "In our tests on 61 crystals, our DFT code and VASP agreed within 0.05 eV on a centre and 1 point on a share nine times in ten, but another choice of orbitals often changes a share by 10 to 60% of itself, and typically moves a centre by 0.1 eV, or by 0.3 for an early metal's d and 0.7 for a metal's p."}, "notes": ["Our DFT code projects the states on free atoms' orbitals, made orthogonal by Löwdin's method, and our own script averages over energy, so counts and shares are approximate.", "A shell's centre is the mean energy of the middle 80% of its filled states, over all its element's atoms, and its marks are the means around their 10% and 90% points. Its count includes its share of the bonds, so a formally empty shell has one too.", "Energies are from the Fermi level, and states are counted down to −12 eV, or −17 for Nb 4d. A shell may have gaps between its marks, so its centre is a mean and needn't be a level. Weight in a distant band can pull a mark far out, and the centre too.", "Densities of states are of both spins, and are converged to about 5%, except beside narrow peaks and in dips. Those at the Fermi level are averaged over about 0.1 eV, so beside a steep edge they take in its tail.", "The rest of the states lies in shells that aren't named, such as most elements' outer s, or in no orbital, as between the atoms. Most metals' empty p shells aren't projected on, so their neighbours' counts and shares take in part of that weight.", "The remaining notes are on the crystal's structure and ground state.", "r²SCAN puts the magnetic metals Cr, Fe and Co too low in energy beside many of their compounds, so one that has been made can seem unstable, most of all where that element is among its competing phases.", "r²SCAN can give a metal moments that are too large, or that the real one lacks, and can choose the wrong order."], "caution": "The crystal's structure or ground state is in some doubt; see the notes after the results.", "structure": {"origin_choice": 2, "cell": {"a": 6.895}, "sites": [["Nb", "8a", 0.125, 0.125, 0.125], ["Fe", "16d", 0.5, 0.5, 0.5]], "relaxed_in": "r²SCAN", "starting_structure": "a calculated one from the Materials Project"}, "values": {"filled_shells": {"Nb 4d": {"electrons_per_atom": 4.3, "centre_eV": -2.25, "lower_mark_eV": -4.6, "upper_mark_eV": -0.3}, "Fe 3d": {"electrons_per_atom": 6.7, "centre_eV": -2.66, "lower_mark_eV": -4.5, "upper_mark_eV": -1.0}}, "states_at_the_fermi_level_per_eV_per_atom": 1.07, "mean_states_per_eV_per_atom_in_ranges_from_the_fermi_level": {"−1.5 to 0 eV": 1.11, "−0.3 to 0 eV": 1.09, "0 to 0.3 eV": 0.93, "0 to 1.5 eV": 0.94}, "shares_at_the_fermi_level_percent": {"Nb 4d": 53, "Fe 3d": 39, "the rest": 8}, "states_at_the_fermi_level_per_eV_per_atom_of_its_element": {"Nb 4d": 1.71, "Fe 3d": 0.62}}, "ground_state": {"method": "r²SCAN", "program": "our DFT code", "energy_above_hull_meV_per_atom": 8, "magnetic_order": "ferromagnetic"}, "notes_on_the_results": {"notes": ["Within 1.5 eV of the Fermi level the density of states, per eV and atom and averaged over about 0.1 eV, is highest (1.83) at −1.25 eV. It stays above half of that from −2.78 to −0.83 eV, which reaches beyond those 1.5 eV. Within 1.5 eV of the Fermi level it is lowest (0.42) at −0.60 eV.", "The remaining notes are on the crystal's structure and ground state.", "Another structure of this formula, one from the Materials Project in space group P6_3/mmc, lies 5 meV per atom below the crystal."]}, "run_times": {"this_property": ["Our DFT code, r²SCAN single point with density of states (6 atoms, 9×9×9 k-mesh, 17×17×17 k-mesh for the density of states, spin-polarised): 33 s on 4 vCPUs (AMD EPYC)."]}}